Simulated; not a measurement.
{"formula": "LaNi2Ge", "space_group": "R-3m", "property": "electric field gradients and quadrupole couplings", "method": {"name": "r²SCAN", "program": "our DFT code", "known_error": "In our tests on 74 crystals, 83 quadrupole couplings of various elements lay typically 10% from the measured ones, and within 25% four times in five, though small ones can be far off."}, "notes": ["The gradients are for atoms at rest. Vzz is the tensor's principal value of largest size. A coupling is the size of eQVzz/h, for the isotope's tabulated quadrupole moment Q (Stone, IAEA, INDC(NDS)-0833, 2021).", "The gradient at Ni is less sure than the known error says. In our repeats of gradients over 0.3 × 10²¹ V/m² that passed our other checks, our DFT code's and VASP's sizes differed by over a quarter at 17 of 48 sites of Ni and 12 of 44 of Ir, against 4% of all others."], "caution": "Some of these results are doubtful; see the notes after them.", "values": {"sites": {"La": {"Vzz_1e21_V_per_m2": -16.5, "asymmetry": 0.0, "Vzz_axis": "along c (towards a neighbouring Ni)", "isotope": "139La", "quadrupole_coupling_size_MHz": 82.0, "highest_NQR_line_MHz": 17.6}, "Ni": {"Vzz_1e21_V_per_m2": 3.89, "asymmetry": 0.0, "isotope": "61Ni", "quadrupole_coupling_size_MHz": 15.3, "highest_NQR_line_MHz": 7.63}, "Ge": {"Vzz_1e21_V_per_m2": 7.88, "asymmetry": 0.0, "isotope": "73Ge", "quadrupole_coupling_size_MHz": 37.3, "highest_NQR_line_MHz": 6.22}}}, "structure": {"cell": {"a": 4.082, "c": 14.972}, "sites": [["La", "3a", 0, 0, 0], ["Ni", "6c", 0, 0, 0.198], ["Ge", "3b", 0, 0, 0.5]], "relaxed_in": "r²SCAN", "starting_structure": "a calculated one from the Alexandria database"}, "ground_state": {"method": "r²SCAN", "program": "our DFT code", "energy_above_hull_meV_per_atom": 27, "magnetic_order": "none"}, "notes_on_the_results": {"notes": ["At Ni and Ge, a coarser mesh of k-points may change the gradient by up to a quarter, or by 0.04 × 10²¹ V/m² where it is small."]}, "run_times": {"this_property": ["Our DFT code, r²SCAN single point with electric field gradients (4 atoms, 15,680 k-points): 28 s on 16 vCPUs (AMD EPYC).", "Our DFT code, r²SCAN single point with electric field gradients (4 atoms, 5,600 k-points): 29 s on 4 vCPUs (AMD EPYC).", "Together these used 9.4 vCPU-minutes."]}}